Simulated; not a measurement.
{"series": "A molecule breaks one of a surface atom's bonds (the etchant: HF; the proton's relay: none; the surface: 4H-SiC(0001), with one H on each top Si atom; the site: 1; the bond: to *C (a back bond); the atom's bonds to the solid: 3)", "what_changes": "the atom's end groups", "about": "These values are gathered from the members' own records, and the series may have further members that aren't given here. A pair of members is compared in the methods that have both. The methods disagree on it if two put it in opposite orders, each by more than any stated margin, and it's otherwise too close to tell if one is within that margin. Signs are counted likewise. A percentage is null where the mean size is within the margin. Agreement between methods doesn't show that they're right.", "quantities": [{"quantity": "the barrier from the lowest earlier minimum on the surface to the saddle, in eV", "methods_and_checks": ["Plane-wave PAW DFT on slabs in VASP 6.6.1, with no zero-point terms. A learned potential proposed the structures, r²SCAN+rVV10 converged them, and any other method is a single point on those. Where 17 saddles from the same search were set against experiments, mostly for small molecules on silicon and metals, r²SCAN+rVV10's energy from the gas was off by 0.38 eV on average (70% of their mean size), and too low in 16. Against seven measured activation energies of eliminations from silanes, halodisilanes and germanes in the gas, r²SCAN+rVV10 with zero-point terms was off by 0.18 eV on average (8%), and missed our mark on the changes between like reactions (0.28 eV off, or about 100% of their mean size). On those molecules ωB97M-V (7%) and CCSD(T) (5%) met our marks. The highest step of one atom's removal didn't predict the measured activation energies of eight whole etches of Si and SiO₂, and missed our mark. Three of those, all by halogens or their atoms, had a stage for which no path to a stable product was found, and the other five were off by 0.8 eV on average (about 80%). These checks, and any counts of repeated searches, are from calculations in our DFT code, another code. The quickest 26 of 28 steps that were searched afresh in both codes had the same sort of outcome, though in one a search found only a part of the path. Their r²SCAN+rVV10 barriers and other energies differed by a mean 0.018 eV (under 2%), and by at most 0.05 eV but for two reaction energies (0.13 and 0.28 eV), whose searches probably found different products. The other 2 weren't compared. RPBE has no dispersion term, so can put a state that dispersion binds, as it does a large adsorbed molecule, far too high. The methods' agreement is therefore also counted without it. A value “on a cluster” is a hybrid's on the slab, corrected to the named method on a cluster that is cut from it, and so isn't independent of that hybrid's."], "members": [{"member": "F", "note": "Its own record lists a doubt.", "r²SCAN+rVV10": 2.53, "HSE06-D3(BJ)": 2.67, "rev-vdW-DF2": 2.52, "RPBE": 2.92, "ωB97M-V on a cluster": 2.66}, {"member": "H", "note": "Its own record lists a doubt.", "r²SCAN+rVV10": 2.25, "HSE06-D3(BJ)": 2.34, "rev-vdW-DF2": 2.23, "RPBE": 2.56, "ωB97M-V on a cluster": 2.4}], "agreement": {"margin": 0.03, "all methods but RPBE and ωB97M-V on a cluster": {"on_each_member's_sign": {"agree": 2, "disagree": 0}, "on_each_pair's_order": {"agree": 1, "disagree": 0}}, "all methods": {"on_each_member's_sign": {"agree": 2, "disagree": 0}, "on_each_pair's_order": {"agree": 1, "disagree": 0}}, "HSE06-D3(BJ) against r²SCAN+rVV10": {"on_each_member's_sign": {"agree": 2, "disagree": 0}, "on_each_pair's_order": {"agree": 1, "disagree": 0}, "mean_difference": 0.115, "mean_absolute_difference_as_percent_of_the_mean_size": 4.8, "mean_absolute_difference_in_changes_between_members_as_percent_of_their_mean_size": 17.9}, "rev-vdW-DF2 against r²SCAN+rVV10": {"on_each_member's_sign": {"agree": 2, "disagree": 0}, "on_each_pair's_order": {"agree": 1, "disagree": 0}, "mean_difference": -0.015, "mean_absolute_difference_as_percent_of_the_mean_size": 0.6, "mean_absolute_difference_in_changes_between_members_as_percent_of_their_mean_size": 3.6}, "RPBE against r²SCAN+rVV10": {"on_each_member's_sign": {"agree": 2, "disagree": 0}, "on_each_pair's_order": {"agree": 1, "disagree": 0}, "mean_difference": 0.35, "mean_absolute_difference_as_percent_of_the_mean_size": 14.6, "mean_absolute_difference_in_changes_between_members_as_percent_of_their_mean_size": 28.6}, "ωB97M-V on a cluster against r²SCAN+rVV10": {"on_each_member's_sign": {"agree": 2, "disagree": 0}, "on_each_pair's_order": {"agree": 1, "disagree": 0}, "mean_difference": 0.14, "mean_absolute_difference_as_percent_of_the_mean_size": 5.9, "mean_absolute_difference_in_changes_between_members_as_percent_of_their_mean_size": 7.1}}}, {"quantity": "the largest rise on the whole way from the reactants to the products, any desorption included, in eV", "methods_and_checks": ["Plane-wave PAW DFT on slabs in VASP 6.6.1, with no zero-point terms. A learned potential proposed the structures, r²SCAN+rVV10 converged them, and any other method is a single point on those. Where 17 saddles from the same search were set against experiments, mostly for small molecules on silicon and metals, r²SCAN+rVV10's energy from the gas was off by 0.38 eV on average (70% of their mean size), and too low in 16. Against seven measured activation energies of eliminations from silanes, halodisilanes and germanes in the gas, r²SCAN+rVV10 with zero-point terms was off by 0.18 eV on average (8%), and missed our mark on the changes between like reactions (0.28 eV off, or about 100% of their mean size). On those molecules ωB97M-V (7%) and CCSD(T) (5%) met our marks. The highest step of one atom's removal didn't predict the measured activation energies of eight whole etches of Si and SiO₂, and missed our mark. Three of those, all by halogens or their atoms, had a stage for which no path to a stable product was found, and the other five were off by 0.8 eV on average (about 80%). These checks, and any counts of repeated searches, are from calculations in our DFT code, another code. The quickest 26 of 28 steps that were searched afresh in both codes had the same sort of outcome, though in one a search found only a part of the path. Their r²SCAN+rVV10 barriers and other energies differed by a mean 0.018 eV (under 2%), and by at most 0.05 eV but for two reaction energies (0.13 and 0.28 eV), whose searches probably found different products. The other 2 weren't compared. RPBE has no dispersion term, so can put a state that dispersion binds, as it does a large adsorbed molecule, far too high. The methods' agreement is therefore also counted without it. A value “on a cluster” is a hybrid's on the slab, corrected to the named method on a cluster that is cut from it, and so isn't independent of that hybrid's."], "members": [{"member": "F", "note": "Its own record lists a doubt.", "r²SCAN+rVV10": 2.53, "HSE06-D3(BJ)": 2.67, "rev-vdW-DF2": 2.52, "RPBE": 2.92, "ωB97M-V on a cluster": 2.66}, {"member": "H", "note": "Its own record lists a doubt.", "r²SCAN+rVV10": 2.25, "HSE06-D3(BJ)": 2.34, "rev-vdW-DF2": 2.23, "RPBE": 2.56, "ωB97M-V on a cluster": 2.4}], "agreement": {"margin": 0.03, "all methods but RPBE and ωB97M-V on a cluster": {"on_each_member's_sign": {"agree": 2, "disagree": 0}, "on_each_pair's_order": {"agree": 1, "disagree": 0}}, "all methods": {"on_each_member's_sign": {"agree": 2, "disagree": 0}, "on_each_pair's_order": {"agree": 1, "disagree": 0}}, "HSE06-D3(BJ) against r²SCAN+rVV10": {"on_each_member's_sign": {"agree": 2, "disagree": 0}, "on_each_pair's_order": {"agree": 1, "disagree": 0}, "mean_difference": 0.115, "mean_absolute_difference_as_percent_of_the_mean_size": 4.8, "mean_absolute_difference_in_changes_between_members_as_percent_of_their_mean_size": 17.9}, "rev-vdW-DF2 against r²SCAN+rVV10": {"on_each_member's_sign": {"agree": 2, "disagree": 0}, "on_each_pair's_order": {"agree": 1, "disagree": 0}, "mean_difference": -0.015, "mean_absolute_difference_as_percent_of_the_mean_size": 0.6, "mean_absolute_difference_in_changes_between_members_as_percent_of_their_mean_size": 3.6}, "RPBE against r²SCAN+rVV10": {"on_each_member's_sign": {"agree": 2, "disagree": 0}, "on_each_pair's_order": {"agree": 1, "disagree": 0}, "mean_difference": 0.35, "mean_absolute_difference_as_percent_of_the_mean_size": 14.6, "mean_absolute_difference_in_changes_between_members_as_percent_of_their_mean_size": 28.6}, "ωB97M-V on a cluster against r²SCAN+rVV10": {"on_each_member's_sign": {"agree": 2, "disagree": 0}, "on_each_pair's_order": {"agree": 1, "disagree": 0}, "mean_difference": 0.14, "mean_absolute_difference_as_percent_of_the_mean_size": 5.9, "mean_absolute_difference_in_changes_between_members_as_percent_of_their_mean_size": 7.1}}}, {"quantity": "the saddle's energy from the gas, in eV", "methods_and_checks": ["Plane-wave PAW DFT on slabs in VASP 6.6.1, with no zero-point terms. A learned potential proposed the structures, r²SCAN+rVV10 converged them, and any other method is a single point on those. Where 17 saddles from the same search were set against experiments, mostly for small molecules on silicon and metals, r²SCAN+rVV10's energy from the gas was off by 0.38 eV on average (70% of their mean size), and too low in 16. Against seven measured activation energies of eliminations from silanes, halodisilanes and germanes in the gas, r²SCAN+rVV10 with zero-point terms was off by 0.18 eV on average (8%), and missed our mark on the changes between like reactions (0.28 eV off, or about 100% of their mean size). On those molecules ωB97M-V (7%) and CCSD(T) (5%) met our marks. The highest step of one atom's removal didn't predict the measured activation energies of eight whole etches of Si and SiO₂, and missed our mark. Three of those, all by halogens or their atoms, had a stage for which no path to a stable product was found, and the other five were off by 0.8 eV on average (about 80%). These checks, and any counts of repeated searches, are from calculations in our DFT code, another code. The quickest 26 of 28 steps that were searched afresh in both codes had the same sort of outcome, though in one a search found only a part of the path. Their r²SCAN+rVV10 barriers and other energies differed by a mean 0.018 eV (under 2%), and by at most 0.05 eV but for two reaction energies (0.13 and 0.28 eV), whose searches probably found different products. The other 2 weren't compared. RPBE has no dispersion term, so can put a state that dispersion binds, as it does a large adsorbed molecule, far too high. The methods' agreement is therefore also counted without it. A value “on a cluster” is a hybrid's on the slab, corrected to the named method on a cluster that is cut from it, and so isn't independent of that hybrid's."], "members": [{"member": "F", "note": "Its own record lists a doubt.", "r²SCAN+rVV10": 2.28, "HSE06-D3(BJ)": 2.43, "rev-vdW-DF2": 2.29, "RPBE": 2.84, "ωB97M-V on a cluster": 2.43}, {"member": "H", "note": "Its own record lists a doubt.", "r²SCAN+rVV10": 2.15, "HSE06-D3(BJ)": 2.23, "rev-vdW-DF2": 2.15, "RPBE": 2.57, "ωB97M-V on a cluster": 2.3}], "agreement": {"margin": 0.03, "all methods but RPBE and ωB97M-V on a cluster": {"on_each_member's_sign": {"agree": 2, "disagree": 0}, "on_each_pair's_order": {"agree": 1, "disagree": 0}}, "all methods": {"on_each_member's_sign": {"agree": 2, "disagree": 0}, "on_each_pair's_order": {"agree": 1, "disagree": 0}}, "HSE06-D3(BJ) against r²SCAN+rVV10": {"on_each_member's_sign": {"agree": 2, "disagree": 0}, "on_each_pair's_order": {"agree": 1, "disagree": 0}, "mean_difference": 0.115, "mean_absolute_difference_as_percent_of_the_mean_size": 5.2, "mean_absolute_difference_in_changes_between_members_as_percent_of_their_mean_size": 53.8}, "rev-vdW-DF2 against r²SCAN+rVV10": {"on_each_member's_sign": {"agree": 2, "disagree": 0}, "on_each_pair's_order": {"agree": 1, "disagree": 0}, "mean_difference": 0.005, "mean_absolute_difference_as_percent_of_the_mean_size": 0.2, "mean_absolute_difference_in_changes_between_members_as_percent_of_their_mean_size": 7.7}, "RPBE against r²SCAN+rVV10": {"on_each_member's_sign": {"agree": 2, "disagree": 0}, "on_each_pair's_order": {"agree": 1, "disagree": 0}, "mean_difference": 0.49, "mean_absolute_difference_as_percent_of_the_mean_size": 22.1, "mean_absolute_difference_in_changes_between_members_as_percent_of_their_mean_size": 107.7}, "ωB97M-V on a cluster against r²SCAN+rVV10": {"on_each_member's_sign": {"agree": 2, "disagree": 0}, "on_each_pair's_order": {"agree": 1, "disagree": 0}, "mean_difference": 0.15, "mean_absolute_difference_as_percent_of_the_mean_size": 6.8, "mean_absolute_difference_in_changes_between_members_as_percent_of_their_mean_size": 0.0}}}, {"quantity": "the adsorption energy, in eV", "methods_and_checks": ["Plane-wave PAW DFT on slabs in VASP 6.6.1, with no zero-point terms. A learned potential proposed the structures, r²SCAN+rVV10 converged them, and any other method is a single point on those. Where 17 saddles from the same search were set against experiments, mostly for small molecules on silicon and metals, r²SCAN+rVV10's energy from the gas was off by 0.38 eV on average (70% of their mean size), and too low in 16. Against seven measured activation energies of eliminations from silanes, halodisilanes and germanes in the gas, r²SCAN+rVV10 with zero-point terms was off by 0.18 eV on average (8%), and missed our mark on the changes between like reactions (0.28 eV off, or about 100% of their mean size). On those molecules ωB97M-V (7%) and CCSD(T) (5%) met our marks. The highest step of one atom's removal didn't predict the measured activation energies of eight whole etches of Si and SiO₂, and missed our mark. Three of those, all by halogens or their atoms, had a stage for which no path to a stable product was found, and the other five were off by 0.8 eV on average (about 80%). These checks, and any counts of repeated searches, are from calculations in our DFT code, another code. The quickest 26 of 28 steps that were searched afresh in both codes had the same sort of outcome, though in one a search found only a part of the path. Their r²SCAN+rVV10 barriers and other energies differed by a mean 0.018 eV (under 2%), and by at most 0.05 eV but for two reaction energies (0.13 and 0.28 eV), whose searches probably found different products. The other 2 weren't compared. RPBE has no dispersion term, so can put a state that dispersion binds, as it does a large adsorbed molecule, far too high. The methods' agreement is therefore also counted without it. A value “on a cluster” is a hybrid's on the slab, corrected to the named method on a cluster that is cut from it, and so isn't independent of that hybrid's."], "members": [{"member": "F", "note": "Its own record lists a doubt.", "r²SCAN+rVV10": -0.25, "HSE06-D3(BJ)": -0.24, "rev-vdW-DF2": -0.23, "RPBE": -0.08, "ωB97M-V on a cluster": -0.23}, {"member": "H", "note": "Its own record lists a doubt.", "r²SCAN+rVV10": -0.1, "HSE06-D3(BJ)": -0.11, "rev-vdW-DF2": -0.09, "RPBE": 0.0, "ωB97M-V on a cluster": -0.09}], "agreement": {"margin": 0.03, "all methods but RPBE and ωB97M-V on a cluster": {"on_each_member's_sign": {"agree": 2, "disagree": 0}, "on_each_pair's_order": {"agree": 1, "disagree": 0}}, "all methods": {"on_each_member's_sign": {"agree": 1, "disagree": 0, "too_close_to_tell": 1}, "on_each_pair's_order": {"agree": 1, "disagree": 0}}, "HSE06-D3(BJ) against r²SCAN+rVV10": {"on_each_member's_sign": {"agree": 2, "disagree": 0}, "on_each_pair's_order": {"agree": 1, "disagree": 0}, "mean_difference": 0.0, "mean_absolute_difference_as_percent_of_the_mean_size": 5.7, "mean_absolute_difference_in_changes_between_members_as_percent_of_their_mean_size": 13.3}, "rev-vdW-DF2 against r²SCAN+rVV10": {"on_each_member's_sign": {"agree": 2, "disagree": 0}, "on_each_pair's_order": {"agree": 1, "disagree": 0}, "mean_difference": 0.015, "mean_absolute_difference_as_percent_of_the_mean_size": 8.6, "mean_absolute_difference_in_changes_between_members_as_percent_of_their_mean_size": 6.7}, "RPBE against r²SCAN+rVV10": {"on_each_member's_sign": {"agree": 1, "disagree": 0, "too_close_to_tell": 1}, "on_each_pair's_order": {"agree": 1, "disagree": 0}, "mean_difference": 0.135, "mean_absolute_difference_as_percent_of_the_mean_size": 77.1, "mean_absolute_difference_in_changes_between_members_as_percent_of_their_mean_size": 46.7}, "ωB97M-V on a cluster against r²SCAN+rVV10": {"on_each_member's_sign": {"agree": 2, "disagree": 0}, "on_each_pair's_order": {"agree": 1, "disagree": 0}, "mean_difference": 0.015, "mean_absolute_difference_as_percent_of_the_mean_size": 8.6, "mean_absolute_difference_in_changes_between_members_as_percent_of_their_mean_size": 6.7}}}, {"quantity": "the reaction energy, in eV", "methods_and_checks": ["Plane-wave PAW DFT on slabs in VASP 6.6.1, with no zero-point terms. A learned potential proposed the structures, r²SCAN+rVV10 converged them, and any other method is a single point on those. Where 17 saddles from the same search were set against experiments, mostly for small molecules on silicon and metals, r²SCAN+rVV10's energy from the gas was off by 0.38 eV on average (70% of their mean size), and too low in 16. Against seven measured activation energies of eliminations from silanes, halodisilanes and germanes in the gas, r²SCAN+rVV10 with zero-point terms was off by 0.18 eV on average (8%), and missed our mark on the changes between like reactions (0.28 eV off, or about 100% of their mean size). On those molecules ωB97M-V (7%) and CCSD(T) (5%) met our marks. The highest step of one atom's removal didn't predict the measured activation energies of eight whole etches of Si and SiO₂, and missed our mark. Three of those, all by halogens or their atoms, had a stage for which no path to a stable product was found, and the other five were off by 0.8 eV on average (about 80%). These checks, and any counts of repeated searches, are from calculations in our DFT code, another code. The quickest 26 of 28 steps that were searched afresh in both codes had the same sort of outcome, though in one a search found only a part of the path. Their r²SCAN+rVV10 barriers and other energies differed by a mean 0.018 eV (under 2%), and by at most 0.05 eV but for two reaction energies (0.13 and 0.28 eV), whose searches probably found different products. The other 2 weren't compared. RPBE has no dispersion term, so can put a state that dispersion binds, as it does a large adsorbed molecule, far too high. The methods' agreement is therefore also counted without it. A value “on a cluster” is a hybrid's on the slab, corrected to the named method on a cluster that is cut from it, and so isn't independent of that hybrid's."], "members": [{"member": "F", "note": "Its own record lists a doubt.", "r²SCAN+rVV10": 0.75, "HSE06-D3(BJ)": 0.93, "rev-vdW-DF2": 0.89, "RPBE": 1.41, "ωB97M-V on a cluster": 0.81}, {"member": "H", "note": "Its own record lists a doubt.", "r²SCAN+rVV10": 0.49, "HSE06-D3(BJ)": 0.61, "rev-vdW-DF2": 0.63, "RPBE": 1.06, "ωB97M-V on a cluster": 0.55}], "agreement": {"margin": 0.03, "all methods but RPBE and ωB97M-V on a cluster": {"on_each_member's_sign": {"agree": 2, "disagree": 0}, "on_each_pair's_order": {"agree": 1, "disagree": 0}}, "all methods": {"on_each_member's_sign": {"agree": 2, "disagree": 0}, "on_each_pair's_order": {"agree": 1, "disagree": 0}}, "HSE06-D3(BJ) against r²SCAN+rVV10": {"on_each_member's_sign": {"agree": 2, "disagree": 0}, "on_each_pair's_order": {"agree": 1, "disagree": 0}, "mean_difference": 0.15, "mean_absolute_difference_as_percent_of_the_mean_size": 24.2, "mean_absolute_difference_in_changes_between_members_as_percent_of_their_mean_size": 23.1}, "rev-vdW-DF2 against r²SCAN+rVV10": {"on_each_member's_sign": {"agree": 2, "disagree": 0}, "on_each_pair's_order": {"agree": 1, "disagree": 0}, "mean_difference": 0.14, "mean_absolute_difference_as_percent_of_the_mean_size": 22.6, "mean_absolute_difference_in_changes_between_members_as_percent_of_their_mean_size": 0.0}, "RPBE against r²SCAN+rVV10": {"on_each_member's_sign": {"agree": 2, "disagree": 0}, "on_each_pair's_order": {"agree": 1, "disagree": 0}, "mean_difference": 0.615, "mean_absolute_difference_as_percent_of_the_mean_size": 99.2, "mean_absolute_difference_in_changes_between_members_as_percent_of_their_mean_size": 34.6}, "ωB97M-V on a cluster against r²SCAN+rVV10": {"on_each_member's_sign": {"agree": 2, "disagree": 0}, "on_each_pair's_order": {"agree": 1, "disagree": 0}, "mean_difference": 0.06, "mean_absolute_difference_as_percent_of_the_mean_size": 9.7, "mean_absolute_difference_in_changes_between_members_as_percent_of_their_mean_size": 0.0}}}]}